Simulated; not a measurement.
{"formula": "CuSe", "space_group": "P6_3/mmc", "property": "relaxed structure and ground state", "method": {"name": "vdW-DF3-opt2", "program": "VASP 6.6.1", "in_general": "The crystal is relaxed with density functional theory in VASP, a plane-wave PAW code, using vdW-DF3-opt2, a nonlocal van der Waals functional, with spin. DFT starts from a learned potential's guess (PET-MAD or PET-OMat) where that lies near the starting structure, and from the starting structure too where the guess goes far. A few collinear magnetic orders are tried wherever a moment survives, and the relaxation keeps the starting symmetry unless such an order lowers it. All this is at 0 K, for perfectly ordered crystals, without zero-point energy, spin–orbit coupling or a Hubbard U. VASP gives the energies, forces and stresses, and our own optimiser moves the atoms and the cell, with the stress corrected for the finite cutoff."}, "structure": {"cell": {"a": 4.005, "c": 17.361}, "sites": [["Cu", "2c", "1/3", "2/3", 0.25], ["Cu", "4f", "1/3", "2/3", 0.6076], ["Se", "2d", "1/3", "2/3", 0.75], ["Se", "4e", 0, 0, 0.07]], "relaxed_in": "vdW-DF3-opt2", "starting_structure": "a calculated one from the Materials Project", "before_relaxation": {"space_group": "P6_3/mmc", "cell": {"a": 4.021, "c": 17.485}, "sites": [["Cu", "2c", "1/3", "2/3", 0.25], ["Cu", "4f", "1/3", "2/3", 0.6077], ["Se", "2d", "1/3", "2/3", 0.75], ["Se", "4e", 0, 0, 0.0695]]}}, "values": {"volume_Å3_per_atom": 20.09, "density_g_per_cm3": 5.89, "formation_energy_eV_per_atom": -0.108, "band_gap_eV": 0.0, "magnetic_order": "none"}, "notes_on_the_results": {"notes": ["Relaxed CuSe: space group P6_3/mmc, 12 atoms in the primitive cell, 20.09 Å³ per atom, 5.89 g/cm³", "Neighbours: Cu1 has 3 Se at 2.31 Å [CuSe₃ trigonal plane]. Cu2 has 4 Se (3 at 2.40 and 1 at 2.47 Å) [CuSe₄ tetrahedron, angles 106 to 113°]. Se1 has 5 Cu (3 at 2.31 and 2 at 2.47 Å). Se2 has 3 Cu at 2.40 Å and 1 Se at 2.43 Å. The shortest Cu–Cu distance is 3.39 Å.", "Formation energy: −0.108 eV per atom, from fcc Cu (space group Fm-3m) and trigonal Se (space group P3_121).", "Magnetism: no moments. No lower state came from starting with parallel spins.", "Band gap (vdW-DF3-opt2): none, so it is a metal. The density of states at the Fermi level, averaged over about 0.1 eV, is 0.31 per eV per atom."]}, "run_times": {"this_calculation": ["VASP, vdW-DF3-opt2 single point, 4 runs (12 atoms): from 45 s (128 k-points, light settings) to 1.9 min (128 k-points, spin-polarised, light settings) on 16 vCPUs, summing to 5.2 min.", "The learned potential PET-OMat, finite-difference Hessian to precondition DFT's relaxation, 2 runs (12 atoms): 8 to 11 s each on 4 vCPUs.", "VASP, vdW-DF3-opt2 relaxation, 2 runs (12 atoms, 3 steps): 2.5 min (128 k-points) and 5.9 min (300 k-points) on 16 vCPUs (AMD EPYC).", "VASP, vdW-DF3-opt2 single point with band energies (12 atoms, 300 k-points, bands at 66 k-points): 2.4 min on 16 vCPUs (Intel Xeon).", "Together these used 4.3 vCPU-hours."]}}